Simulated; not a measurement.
{"formula": "Ba2Cu4USe6", "space_group": "P2_1/c", "property": "relaxed structure and formation energy", "method": {"name": "r²SCAN", "program": "dft", "known_error": "On compounds of Pa to Cm in our tests, with or without rVV10, it missed over 50 measured formation enthalpies by 0.07 to 0.08 eV per atom and 147 volumes by 2.2% on average. Its competing phases and elements may have used any of our builds. Put on one zero, their energies agreed within 0.13 meV per atom in nine of ten, but about one magnetic run in fifty ended in another state."}, "notes": ["A learned potential took the relaxation's first steps, and DFT finished it. No distortion of lower symmetry was looked for, except any that an order of spins or orbitals brings, so the crystal may be unstable against one.", "The values with spin–orbit coupling rest on a further run, with no atom moved and the spins started along c. All the others leave it out. With Pa to Cm we haven't tested the coupling's effect on the formation energy against measurement, and it can differ much between functionals and between programs.", "The hull is built from a list of measured and predicted phases of these elements, in the same method. Most of those were relaxed by a learned potential and then loosely by DFT, which in a few left the potential's cell as it was.", "In our tests the cohesive energies of 22 transition metals missed by 0.4 eV per atom on average, and a compound carries its elements' errors in proportion.", "In our tests the cohesive energies of Th to Cm missed by up to 1 eV per atom.", "A label such as Cu1 counts that element's sites, in the structure's order.", "The formation energy is relative to bcc Ba, fcc Cu, α-U and trigonal Se.", "Our list of phases has no other structure of this formula, so none was compared.", "A partly filled 5f shell has several states in r²SCAN, and a calculation can end in one that is up to 0.1 eV per atom above the lowest, with another gap and another ranking of the magnetic orders.", "The moments on uranium are the spins alone, without the orbital moment, which opposes the spin and is usually as large or larger. The real moments on uranium, and their order, may be quite different, or they may vanish.", "Uranium has no stable isotope, so this crystal is radioactive.", "r²SCAN can choose the wrong magnetic order, or give one to a crystal that really has none."], "caution": "Some of these results are doubtful; see the notes after them.", "structure": {"cell": {"a": 7.297, "b": 9.875, "c": 8.976, "beta": 107.79}, "sites": [["Ba", "4e", 0.482, 0.2345, 0.3739], ["Cu", "4e", 0.0036, 0.5002, 0.8605], ["Cu", "4e", 0.07, 0.7473, 0.2669], ["U", "2a", 0, 0, 0], ["Se", "4e", 0.1055, 0.2159, 0.5276], ["Se", "4e", 0.2841, 0.5533, 0.3499], ["Se", "4e", 0.2885, 0.5618, 0.7917]], "relaxed_in": "r²SCAN", "before_relaxation": {"source": "a calculated one from the Materials Project", "space_group": "P2_1/c", "cell": {"a": 7.338, "b": 9.83, "c": 8.959, "beta": 107.69}, "sites": [["Ba", "4e", 0.4854, 0.2316, 0.3757], ["Cu", "4e", 0.0048, 0.5005, 0.8602], ["Cu", "4e", 0.0651, 0.7467, 0.2651], ["U", "2a", 0, 0, 0], ["Se", "4e", 0.1116, 0.2179, 0.5297], ["Se", "4e", 0.2834, 0.5515, 0.3519], ["Se", "4e", 0.2882, 0.5622, 0.7887]]}}, "values": {"formation_energy_eV_per_atom": -1.245, "energy_above_hull_meV_per_atom": 0, "cohesive_energy_eV_per_atom": 4.34, "band_gap_eV": 0.66, "gap_is_direct": false, "least_direct_gap_eV": 0.82, "density_g_per_cm3": 6.69, "volume_Å3_per_atom": 23.69, "magnetic_order": "ferromagnetic", "kind_of_order_is_decided_in_this_method": false, "net_moment_μB_per_formula_unit": 2.0, "formation_energy_with_spin_orbit_eV_per_atom": -1.243, "band_gap_with_spin_orbit_eV": 0.62, "dimensions_of_bonding": 3, "is_polar": false, "nearest_neighbours_Å": {"Cu–Se": 2.41, "U–Se": 2.85, "Ba–Se": 3.23}, "neighbours": {"Ba": "8 Se at 3.23 to 3.50 Å", "Cu1": "4 Se (1 at 2.41, 1 at 2.42 and 2 at 2.58 Å), 3 Cu (1 at 2.52, 1 at 2.68 and 1 at 2.72 Å) and 1 U at 3.23 Å [CuSe₄ tetrahedron, angles 101 to 122°]", "Cu2": "4 Se (2 at 2.44, 1 at 2.57 and 1 at 2.58 Å), 2 Cu at 2.68 and 2.72 Å and 2 U at 3.35 and 3.39 Å [CuSe₄ tetrahedron, angles 104 to 123°]", "U": "6 Se (2 at 2.85, 2 at 2.88 and 2 at 2.90 Å) and 6 Cu (2 at 3.23, 2 at 3.35 and 2 at 3.39 Å) [USe₆ octahedron]", "Se1": "4 Cu (1 at 2.57 and 3 at 2.58 Å), 1 U at 2.90 Å and 2 Ba at 3.44 and 3.50 Å", "Se2 and Se3": "2 Cu at 2.41 to 2.44 Å (67 to 68° apart), 1 U at 2.85 to 2.88 Å and 3 Ba at 3.23 to 3.50 Å"}, "shortest_distances_of_other_pairs_Å": {"Ba–Cu": 3.83}, "lowest_mixture_of_other_formulas": [{"formula": "Ba2Cu2USe5", "space_group": "C2/m", "share_of_atoms": 0.769, "formation_energy_eV_per_atom": -1.566, "structure_is_from": "the Materials Project"}, {"formula": "Cu3Se2", "space_group": "P-42_1m", "share_of_atoms": 0.192, "formation_energy_eV_per_atom": -0.191, "structure_is_from": "the Materials Project"}, {"formula": "Cu", "share_of_atoms": 0.038}], "energy_above_that_mixture_meV_per_atom": -4}, "notes_on_the_results": {"notes": ["Another state ties with parallel spins, which are shown by convention.", "Through its 8 Se, Ba shares faces with 2 Ba, edges with 4 Ba, 5 Cu and 3 U, and corners with 10 Cu and 2 U. Through its 4 Se, Cu1 shares edges with 2 Ba, 3 Cu and 1 U, and corners with 6 Ba, 2 Cu (Cu–Se–Cu 112 to 115°) and 2 U. Through its 4 Se, Cu2 shares edges with 3 Ba, 2 Cu and 2 U, and corners with 4 Ba and 4 Cu (Cu–Se–Cu 112 to 121°). Through its 6 Se, U shares edges with 6 Ba and 6 Cu, and corners with 4 Ba and 4 Cu.", "The relaxed crystal is itself among the listed phases, one from the Materials Project, and the Materials Project or the COD lists a sample in its space group.", "The magnetic order is undecided, since the lowest states are too close to rank with confidence.", "The gap depends on the order: in r²SCAN and on the same k-points, another state, with opposed spins and no net moment, has a gap that is 0.12 eV wider.", "The band gap is indirect, from Γ to a point near k = (0.5, 0.43, 0). Both edges of the gap belong to the majority spin. The least direct gap within one spin lies at the zone-boundary point k = (0.5, 0, 0). r²SCAN puts the filled 5f levels of uranium too high and the empty ones too low, so the real gap may be much wider than r²SCAN's. Here k is in the reciprocal axes of the conventional cell."]}, "run_times": {"relaxation_and_ground_state": ["The learned potential PET-OMat, first guess at the structure, which DFT may not use (26 atoms): 8 s on 4 vCPUs (Intel Xeon).", "r²SCAN single point, 15 runs: from 13 s (26 atoms, 36 k-points, light settings) to 4.7 min (104 atoms, 10 k-points, spin-polarised, light settings) on 16 vCPUs (AMD EPYC), summing to 25 min.", "r²SCAN relaxation (26 atoms, 36 k-points, spin-polarised, 7 steps): 13 min on 16 vCPUs (AMD EPYC).", "r²SCAN single point with band energies, 4 runs (26 atoms, spin-polarised): from 35 s (24 k-points, bands at 21 k-points) to 2.9 min (72 k-points, bands at 99 k-points) on 16 vCPUs (AMD EPYC), summing to 6.9 min.", "r²SCAN+SOC single point with band energies (26 atoms, 24 k-points, bands at 21 k-points): 2.7 min on 16 vCPUs (AMD EPYC).", "Together these used 13 vCPU-hours."]}}